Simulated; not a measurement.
{"formula": "Sc3SbN2", "space_group": "P6_3/mmc", "property": "optical response and colour of a metal", "method": {"name": "r²SCAN", "program": "dft", "known_error": "In our tests on 21 metals, its reflectance near 633 nm missed the measured one by 4 percentage points in the median, but by 19 to 28 in copper, TiN and AuAl₂, and in an earlier test by 38 in VN."}, "notes": ["The spectrum is that of independent particles, without local fields or spin–orbit coupling. The free electrons' damping isn't calculated, but taken as 0.1 eV. The transitions between bands are smeared by 0.1 eV, and their lifetimes, which would smooth peaks and dips, are left out.", "A reflectance is a flat surface's at normal incidence, and the colour is that of its mirror reflection in daylight. They and ε are means over polarisations. The film is free-standing and has that mean ε, and the sunlight is AM1.5G. The sphere is far smaller than the wavelength, and a value for a range is a mean over photon energy. The dip is the lowest clear local minimum from 390 to 750 nm, and its place is only rough.", "The lowest plasmon is taken as the first energy at which ε₁ rises through zero with an ε₂ under 2, or under 5 if that zero is sharp. The strongest peak of energy loss can lie far higher. Over 8 eV ε₁ often grazes zero, so the plasmon can be many eV wide, and another zero could have counted. Its energy hasn't been tested against measurement."], "structure": {"cell": {"a": 3.294, "c": 19.064}, "sites": [["Sc", "2a", 0, 0, 0], ["Sc", "4f", "1/3", "2/3", 0.1277], ["Sb", "2b", 0, 0, 0.25], ["N", "4f", "1/3", "2/3", 0.5696]], "relaxed_in": "r²SCAN", "starting_structure": "a calculated one from the Open Quantum Materials Database"}, "values": {"unscreened_plasma_energy_of_free_electrons_eV": 4.82, "least_unscreened_plasma_energy_over_polarisations_eV": 3.14, "polarisation_of_plasmon_and_onset": "across c", "lowest_plasmon_eV": 13.84, "interband_onset_eV": null, "reflectance_percent": {"450 nm": 32, "550 nm": 56, "633 nm": 62, "650 nm": 63}, "permittivity_at_633_nm": {"ε1": -5.5, "ε2": 9.3}, "dip_in_reflectance": {"wavelength_nm": 410, "reflectance_percent": 24}, "interband_ε2": {"0.5 eV": 24, "0.75 eV": 33, "1 eV": 38, "1.25 eV": 33, "1.5 eV": 17, "2 eV": 9.1, "3 eV": 4.4, "5 eV": 6.7}, "plasmonic_quality_−ε1/ε2_at_633_nm": 0.59, "colour_CIELAB": {"L*": 79, "a*": 0, "b*": 25, "C*": 25}, "sunlight_absorbed_by_an_opaque_piece_percent": 41, "daylight_through_a_10_nm_film_percent": 48, "width_of_hyperbolic_range_eV": 0.0, "absorption_of_a_small_sphere_in_water_um2_per_um3": {"400 to 700 nm": 29, "700 to 1350 nm": 5.0}, "mean_interband_ε2_from_800_to_2500_nm": 30}, "ground_state": {"method": "r²SCAN", "program": "dft", "energy_above_hull_meV_per_atom": 156, "magnetic_order": "none"}, "notes_on_the_results": {"notes": ["The free electrons' plasma energy is 4.82 eV (5.5 across c and 3.1 along c). The plasmon is given for light polarised across c, where the crystal conducts best. That polarisation's ε₁ first rises through zero at 2.89 eV, but with an ε₂ of 4.5 that is too damped to count as a plasmon. With such a loss a zero counts only if its width is under a fifth of its energy, and this one's width is 0.87 eV. The lowest zero that is sharp, or has little loss, is the plasmon at 13.84 eV.", "Up to 8 eV, the mean ε₂ of the transitions between bands has local peaks of 38 at 1.0 eV, 8.1 at 4.0 eV and 8.5 at 5.5 eV. For light polarised across c, the ε₂ of the transitions between bands is already over 1 at 0.3 eV, the lowest energy that is looked at, so no onset is given. A clear window, in which it stays under 1 just above the plasmon, is looked for only where the plasmon lies under 5 eV.", "At 633 nm, by axis, ε is −10 + 7.4i across c and 3.7 + 13i along c. Depending on the polarisation, it reflects 72% across c and 43% along c, a contrast of 29 points.", "Between 0.5 and 5 eV, a small sphere of it in water absorbs with its most prominent peak at 2.55 eV, where its cross-section for each volume is 42 μm² per μm³ and ε is −2.8 + 5.2i for the polarisation that absorbs most. By 5 eV that cross-section has risen further, to 53. The sphere's plasmon needs ε₁ near −3.5 and a small ε₂.", "From 6.91 eV to 7.90 eV, ε₁ is negative for one polarisation and positive for another, and that is the widest of several such stretches. But to count as hyperbolic it has to be larger in size than ε₂ in both, and no such range is 0.05 eV wide. Within that stretch it comes nearest at 7.12 eV, where ε is 0.62 + 5.7i across c and −1.0 + 9.0i along c."]}, "run_times": {"this_property": ["r²SCAN single point with independent-particle optics (12 atoms, 507 k-points, 145 bands, k·p interpolation between the k-points): 2.1 min on 4 vCPUs (AMD EPYC)."]}}